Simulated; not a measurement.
{"formula": "Sr2MgAu4In3", "space_group": "P-4m2", "property": "optical response and colour of a metal", "method": {"name": "r²SCAN", "program": "dft", "known_error": "In our tests on 21 metals, its reflectance near 633 nm missed the measured one by 4 percentage points in the median, but by 19 to 28 in copper, TiN and AuAl₂, and in an earlier test by 38 in VN."}, "notes": ["The spectrum is that of independent particles, without local fields or spin–orbit coupling. The free electrons' damping isn't calculated, but taken as 0.1 eV. The transitions between bands are smeared by 0.1 eV, and their lifetimes, which would smooth peaks and dips, are left out.", "A reflectance is a flat surface's at normal incidence, and the colour is that of its mirror reflection in daylight. They and ε are means over polarisations. The film is free-standing and has that mean ε, and the sunlight is AM1.5G. The sphere is far smaller than the wavelength, and a value for a range is a mean over photon energy.", "r²SCAN puts the filled d bands of Au too high, so any transitions from them begin too low, in a true metal by some tenths of an eV.", "The lowest plasmon is taken as the first energy at which ε₁ rises through zero with an ε₂ under 2, or under 5 if that zero is sharp. The strongest peak of energy loss can lie far higher. Over 8 eV ε₁ often grazes zero, so the plasmon can be many eV wide, and another zero could have counted. Its energy hasn't been tested against measurement."], "structure": {"cell": {"a": 4.741, "c": 11.067}, "sites": [["Sr", "2g", 0, 0.5, 0.2618], ["Mg", "1a", 0, 0, 0], ["Au", "1c", 0.5, 0.5, 0.5], ["Au", "1d", 0, 0, 0.5], ["Au", "2g", 0, 0.5, 0.8711], ["In", "1b", 0.5, 0.5, 0], ["In", "2g", 0, 0.5, 0.6271]], "relaxed_in": "r²SCAN", "starting_structure": "a calculated one from the Alexandria database"}, "values": {"unscreened_plasma_energy_of_free_electrons_eV": 4.77, "least_unscreened_plasma_energy_over_polarisations_eV": 4.22, "polarisation_of_plasmon_and_onset": "across c", "lowest_plasmon_eV": 8.94, "interband_onset_eV": null, "reflectance_percent": {"450 nm": 64, "550 nm": 67, "633 nm": 71, "650 nm": 72}, "permittivity_at_633_nm": {"ε1": -13, "ε2": 14}, "interband_ε2": {"0.5 eV": 79, "0.75 eV": 38, "1 eV": 30, "1.25 eV": 25, "1.5 eV": 25, "2 eV": 13, "3 eV": 5.5, "5 eV": 5.2}, "plasmonic_quality_−ε1/ε2_at_633_nm": 0.96, "colour_CIELAB": {"L*": 86, "a*": 1, "b*": 3, "C*": 3}, "sunlight_absorbed_by_an_opaque_piece_percent": 30, "daylight_through_a_10_nm_film_percent": 33, "width_of_hyperbolic_range_eV": 0.0, "absorption_of_a_small_sphere_in_water_um2_per_um3": {"400 to 700 nm": 27, "700 to 1350 nm": 4.6}, "mean_interband_ε2_from_800_to_2500_nm": 34}, "ground_state": {"method": "r²SCAN", "program": "dft", "energy_above_hull_meV_per_atom": 41, "magnetic_order": "none"}, "notes_on_the_results": {"notes": ["The free electrons' plasma energy is 4.77 eV (5.0 across c and 4.2 along c). The plasmon is given for light polarised across c, where the crystal conducts best. That polarisation's ε₁ first rises through zero at 4.48 eV, but with an ε₂ of 4.8 that is too damped to count as a plasmon. With such a loss a zero counts only if its width is under a fifth of its energy, and this one's width is more than that energy. The lowest zero that is sharp, or has little loss, is the plasmon at 8.94 eV. By axis, the lowest plasmons are: none under 8 eV (a zero at 4.48 eV is too damped) across c and 7.87 eV (a zero at 3.72 eV is too damped) along c.", "For light polarised across c, the ε₂ of the transitions between bands is already over 1 at 0.3 eV, the lowest energy that is looked at, so no onset is given. A clear window, in which it stays under 1 just above the plasmon, is looked for only where the plasmon lies under 5 eV.", "At 633 nm, depending on the polarisation, it reflects 69% across c and 76% along c, a contrast of 7 points.", "The absorption of a small sphere of it in water has no strong, clear peak between 0.5 and 5 eV, but rises to 81 μm² per μm³ by 5 eV. The sphere's plasmon needs ε₁ near −3.5 and a small ε₂.", "From 3.72 eV to 4.02 eV, ε₁ is negative for one polarisation and positive for another, and that is the widest of several such stretches. But to count as hyperbolic it has to be larger in size than ε₂ in both, and no such range is 0.05 eV wide. Within that stretch it comes nearest at 3.88 eV, where ε is −1.9 + 4.2i across c and 0.43 + 5.4i along c."]}, "run_times": {"this_property": ["r²SCAN single point with independent-particle optics (10 atoms, 256 k-points, 128-point k-mesh for the optics, 157 bands, k·p interpolation between the k-points): 2.1 min on 4 vCPUs (AMD EPYC)."]}}